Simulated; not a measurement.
{"series": "The residual resistivity of WSi2 (C11b) with O between the sites", "what_changes": "their number", "about": "These values are gathered from the members' own records, and the series may have further members that aren't given here. A pair of members is compared in the methods that have both. The methods disagree on it if two put it in opposite orders, each by more than any stated margin, and it's otherwise too close to tell if one is within that margin. Signs are counted likewise. A percentage is null where the mean size is within the margin. Agreement between methods doesn't show that they're right.", "quantities": [{"quantity": "the residual resistivity, in µΩ·cm", "methods_and_checks": ["The Kubo–Greenwood formula on plane-wave DFT in VASP, with our own extrapolation from an added scattering rate η to none, in three random supercells of about 200 sites, with their atoms at rest after relaxations by a learned potential and then PBEsol. That potential alone chose the place between the sites. The cells' scatter leaves a value unsure by several per cent or more, in all the methods alike, so close members' order is unsure. We didn't calculate whether a crystal would hold so much disorder. We compared about 680 of our results with about 3 defects for each 100 sites, in PBEsol, with the dilute limit by another method and program, which they needn't match exactly. In hosts with ample carriers, about 530 defects with no spin gave a median of 0.99 times that limit, with four fifths between 0.78 and 1.22 times, and all between 0.3 and 2.5. Another 70 weak scatterers, whose limit is under 5 µΩ·cm, gave 0.8 to 2.3 times, and 34 that were run with spin 0.2 to 1.9. In semimetals and other hosts with few carriers, 46 gave 0.1 to 3.3 times. That leaves out the cases that we call unresolved and ten whose guests lay in another place, and no larger amount was compared. The functionals share these errors, so their spread is no bound on them. This method narrowly passed its lab check on crystals. r²SCAN (or PBEsol, for three with moments) was off by a factor of 1.32 on average, where our limit for passing is 1.35, against the measured residual resistivities of 21 crystals with 2 to 26% of vacancies or solutes. It gave 0.6 to 1.3 times the measured value, but 3.5 times for one nitride whose perfect crystal is unstable. It put in the right order all ten pairs that differ only in amount, and whose measured values differ by over 20%. None had interstitials or exchanged atoms, and none was of NiAl, TiN, Ru, Mo, Rh or Ir."], "members": [{"member": "3.2 for each 100 of all its sites", "note": "In r²SCAN, PBEsol and LDA the cells differ so much that the value is over 15% unsure. In r²SCAN, PBEsol and LDA a higher range of η moves the value by over 20%. In r²SCAN, PBEsol and LDA the cells have so few levels near the Fermi level that the extrapolation is doubtful. The perfect crystal has few or slow carriers, which so few k-points sample poorly, so with few or weak defects the value may be off severalfold.", "r²SCAN": 122.0, "PBEsol": 121.0, "LDA": 121.0}, {"member": "5.8 for each 100 of all its sites", "note": "In r²SCAN, PBEsol and LDA the cells differ so much that the value is over 15% unsure. In r²SCAN, PBEsol and LDA a higher range of η moves the value by over 20%. In r²SCAN, PBEsol and LDA the cells have so few levels near the Fermi level that the extrapolation is doubtful. The perfect crystal has few or slow carriers, which so few k-points sample poorly, so with few or weak defects the value may be off severalfold.", "r²SCAN": 286.0, "PBEsol": 250.0, "LDA": 248.0}, {"member": "12.2 for each 100 of all its sites", "note": "Above about 300 µΩ·cm, localisation and the functionals' too small gaps matter, so the true value may be far higher. The perfect crystal has few or slow carriers, which so few k-points sample poorly, so with few or weak defects the value may be off severalfold.", "r²SCAN": 797.0, "PBEsol": 674.0, "LDA": 676.0}], "agreement": {"margin": 2.0, "all methods": {"on_each_member's_sign": {"agree": 3, "disagree": 0}, "on_each_pair's_order": {"agree": 3, "disagree": 0}}, "PBEsol against r²SCAN": {"on_each_member's_sign": {"agree": 3, "disagree": 0}, "on_each_pair's_order": {"agree": 3, "disagree": 0}, "mean_difference": -53.3, "mean_absolute_difference_as_percent_of_the_mean_size": 13.3, "mean_absolute_difference_in_changes_between_members_as_percent_of_their_mean_size": 18.1}, "LDA against r²SCAN": {"on_each_member's_sign": {"agree": 3, "disagree": 0}, "on_each_pair's_order": {"agree": 3, "disagree": 0}, "mean_difference": -53.3, "mean_absolute_difference_as_percent_of_the_mean_size": 13.3, "mean_absolute_difference_in_changes_between_members_as_percent_of_their_mean_size": 17.8}}}]}